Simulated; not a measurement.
{"formula": "Rb2TlCuF6", "space_group": "Fm-3m", "property": "magnetic ground state among collinear orders", "method": {"name": "r²SCAN", "program": "dft", "known_error": "On oxides and halides that come out as metals without a U in our tests, it told rightly whether a magnet has a net moment or is an antiferromagnet in 25 of 44, and gave moments to 32 of 38 that have no magnetic order. Its competing phases and elements may have used any of our builds. Put on one zero, their energies agreed within 0.13 meV per atom in nine of ten, but about one magnetic run in fifty ended in another state."}, "notes": ["The moments are spins alone, and a site's is that within a sphere whose radius is about 0.4 of its atom's shortest bond.", "The values with spin–orbit coupling rest on a further run, with no atom moved and the spins started along c. All the others leave it out.", "Without a U, r²SCAN can turn an insulating oxide or halide with moments into a metal.", "r²SCAN can give a metal moments that are too large, or that the real one lacks, and can choose the wrong order."], "caution": "Some of these results are doubtful; see the notes after them.", "structure": {"cell": {"a": 8.738}, "sites": [["Rb", "8c", 0.25, 0.25, 0.25], ["Tl", "4a", 0, 0, 0], ["Cu", "4b", 0.5, 0.5, 0.5], ["F", "24e", 0.2734, 0, 0]], "relaxed_in": "r²SCAN", "starting_structure": "a calculated one from the Materials Project"}, "values": {"magnetic_order": "antiferromagnetic", "kind_of_order_is_decided_in_this_method": true, "net_moment_μB_per_formula_unit": 0.0, "site_moments_μB": {"Tl": [0.05, -0.05], "Cu": [0.8, -0.8], "F": [0.07, -0.07, 0.05, -0.05]}, "with_spin_orbit": {"sizes_of_spin_moments_μB": {"Cu": 0.78}}, "without_it_on_the_same_k_points": {"sizes_of_spin_moments_μB": {"Cu": 0.79}}, "list_of_orders_from_another_structure_or_filling": [{"order": "the ground state's order (spins opposed in 2/3 of the Cu–Cu pairs at 6.15 Å)", "energy_meV_per_magnetic_atom": -66}, {"order": "spins opposed in 7/12 of the Cu–Cu pairs at 6.15 Å", "energy_meV_per_magnetic_atom": -63}, {"order": "spins opposed in half of the Cu–Cu pairs at 6.15 Å", "energy_meV_per_magnetic_atom": -46}, {"order": "parallel spins (0.6 μB on Cu)", "energy_meV_per_magnetic_atom": 0}]}, "ground_state": {"method": "r²SCAN", "program": "dft", "energy_above_hull_meV_per_atom": 55}, "notes_on_the_results": {"notes": ["By their coarse meshes of k-points, the list's energies can be several meV off.", "The runs in the list of orders had another structure, spin state or filling of the orbitals than the ground state, so their energies don't measure the coupling of its spins.", "Spins are opposed in 2/3 of the Cu–Cu pairs at 6.18 Å and in none at 8.74 Å. The spins form alternating (100) layers, 4.4 Å apart.", "This is the lowest state found from nine collinear starts. The list's distances and energies, per Cu, are from rougher runs with fewer k-points, on the structure to which parallel spins first relaxed. With the two compared states relaxed and with the full k-points, this state lies 61 meV per Cu below parallel spins. The list leaves out the state without moments, which lies at +96.", "Parallel spins gain 63 meV per Cu on leaving the crystal's symmetry, under which the electrons share a degenerate level's orbitals equally. That comes from filling some of those orbitals rather than others, together with the distortion, and mostly from the filling if the atoms hardly move. The comparison of the orders allows for it.", "In its magnetic order, a distortion strains the crystal by up to 1.4% and shifts atoms by up to 0.07 Å, which is averaged out in the structure that is given. Before that averaging, Cu has 6 F (4 at 1.93 and 2 at 2.07 Å)."]}}